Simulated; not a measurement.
{"film": "amorphous Al₂SiO₅", "gas": "Ne", "method": "Plane-wave PAW DFT in VASP 6.6.1, at Γ, in fixed periodic cells with one neutral molecule or atom of the gas. The learned potential PET-MAD-S 1.6, with D3, proposed the sites and paths, and chose the optimiser's steps. Any structure here was then relaxed on r²SCAN+rVV10's own forces, with a cutoff of 400 eV and VASP's standard PAW datasets for most non-metals. Those settings also gave the vibrations, and leave multiple bonds such as N₂'s about 1% too long. Energies are single points at those structures, with more accurate datasets and a cutoff of 600 eV, in r²SCAN+rVV10, rev-vdW-DF2, PBE0-D3(BJ) and r²SCAN. The last lacks long-range dispersion, and any of them may prefer another site or path than the first's. Spin is assumed to be absent. Energies have no zero-point or thermal term, unless they say so.", "cells": "The film is modelled by 6 periodic cells, with no surface, which were chosen from 8 for a low energy, a wide gap and few dangling bonds. First the learned potential PET-MAD-S 1.6 quenched them from the melt at a median of about 70 K/ps, with springs to keep hot anions from pairing. r²SCAN, in an earlier build of our DFT code, then aged each by keeping whichever of over 100 local disturbances lowered it, and r²SCAN+rVV10 relaxed it to zero stress. This case tried 5 of them, with their atoms relaxed again in VASP.", "check_against_measurements": "This case has no verdict of its own. r²SCAN+rVV10's medians, with zero-point energy, were compared with measurements by marks that were set beforehand. Plain, melt-quenched amorphous SiO₂ passes, against silica glass. For He, Ne, H₂, O₂, Ar and N₂ the barriers to diffusion are off by 0.11 eV (14%) on average, and the permeabilities, at 200 to 1,000 °C, by a factor of 5. With Kr too, the permeabilities' activation energies are off by 0.16 eV (19%). Ar's barriers are too high, and O₂'s and N₂'s too low. SiO₂ of ordinary density that was built by bond switching is too open: its permeabilities are about 30 times too high, and their activation energies just miss their mark of 25%. A looser set of four barriers to diffusion, whose real films may differ from these cells, is off by 44%, and misses its mark of 35%. He's in amorphous ZrSiO₄ is within 1%, and water's is too low by under 10% in SiO₂ and by about a quarter in porous SiCOH, but H₂'s in hydrogenated carbon is six times too high. Against membranes that probably have pores or defects, with no mark, the activation energies of He and H₂ in SiC:H are six to eight times too high, and in the most methylated SiCOH, He's is about 20% too high and CO₂'s a third of the measured one. So a deposited film may pass a gas far more easily than these cells do.", "known_errors": "These are of the barrier to permeation in r²SCAN+rVV10, with percentages of the values' mean size. A case's cells scatter by 0.42 eV (37%) on average, as a standard deviation, so a median of five is itself rough. In cells of 22 films, nearly all of light elements, eight k-points or single points in a second code (our DFT code) each moved it by under 0.01 eV (under 1%) on average. Relaxing at the final settings moved it by 0.02 eV (1%), mostly through one cell that fell by a fifth. In the learned potential, eight copies of the cell with one molecule lowered it by 0.04 eV (3%) on average, and by up to 0.12 eV, in the 20 that converged. A harder search from another seed gave the same value, to 0.03 eV, in 24 of 28 cells, a lower one in two, a higher one in one, and no path in one. ", "film_alone": {"atoms_in_a_cell": {"Al": 28, "O": 70, "Si": 14}, "density_g_per_cm3": 2.81, "median_gap_at_Γ_eV": {"r²SCAN+rVV10": 4.51, "rev-vdW-DF2": 3.9, "PBE0-D3(BJ)": 6.47, "r²SCAN": 4.6}}, "definitions": "A cell's path is the lowest that was found on which the gas can go on without end, in any one direction, through the periodic film. A window is a narrow place between two voids, and a top is a maximum of the energy along a path. The barrier to permeation is the highest top's energy minus the free gas's, and is negative where the whole path lies below that. The barrier to diffusion is that top's energy minus the cell's lowest site's, for a gas that has come to equilibrium among the sites. The gas has to stay whole, with no new covalent bond, though it may bind to a metal's ion, and H₂O, NH₃, HF and H₂ to any cation. Nothing here includes pinholes, cracks, grain boundaries, pores wider than a cell or transport after a reaction, any of which can carry far more in a real film. The potential searched the windows, dropping any hop in which the gas reacts, and it alone shows that a path joins up. DFT converged those of its tops that could be the highest, and their rivals, and then relaxed to both sides of the highest. A ring is a loop of the film's bonds at that top. The gas is followed in straight lines from the top to the minima on both sides, and may cross the smallest ring well before or after the top, which counts only if that ring is still whole. A larger ring is also named if one was found around the gas at the top. A top's lowest vibration is taken for the one along the path, and is left out. The gas's vibrations are harmonic, with the film held. One whose force constant is negative or under 0.05 eV/Å² is listed as soft, and is raised to that wherever it's used. The film's strain energy is that of its atoms as they stand, with the gas taken away, minus the relaxed film's. Two of the film's atoms count as bonded up to 0.33 Å beyond their covalent radii's sum, but not a metal to a metal, Si or Ge, nor two cations that only share an edge. A bond is listed as broken or made only if their distance also changes by more than 0.5 Å.", "cells_with_a_value": 5, "median_barrier_to_permeation_eV": {"r²SCAN+rVV10": 1.61, "rev-vdW-DF2": 1.82, "PBE0-D3(BJ)": 1.77, "r²SCAN": 1.74}, "methods_with_dispersion_agree_on_that": {"on_the_sign": true, "spread_eV": 0.21, "as_a_percent_of_r²SCAN+rVV10's": 13}, "median_barrier_to_diffusion_eV": {"r²SCAN+rVV10": 1.62, "rev-vdW-DF2": 1.66, "PBE0-D3(BJ)": 1.65, "r²SCAN": 1.62}, "r²SCAN+rVV10's_medians_with_the_gas's_zero-point_energy_eV": {"permeation": 1.65, "diffusion": 1.63}, "rough_permeability": {"about": "By transition-state theory at each cell's highest top alone: (kT/h) × (q_top/q_gas) × exp(−E/kT) × L²/(3V) ÷ RT. E is the barrier to permeation with no zero-point energy, L the path's repeat and V the cell's volume. q_top is the partition function of the gas's vibrations there, less the lowest, and q_gas the free ideal gas's in a unit volume, both from the bottoms of their wells. Every method takes r²SCAN+rVV10's vibrations. For a dilute gas, the flux through a film is this times the difference in pressure, divided by the thickness. It leaves out other paths and tops, tunnelling, the film's own motion and any change in the film on heating. It's therefore uncertain by a power of ten at best, and by many where the barrier is high, the film is cold or the cells differ.", "median_log10_of_mol_per_m_s_Pa": {"25 °C": {"r²SCAN+rVV10": -41.6, "rev-vdW-DF2": -45.2, "PBE0-D3(BJ)": -44.4, "r²SCAN": -43.8}, "200 °C": {"r²SCAN+rVV10": -31.4, "rev-vdW-DF2": -33.7, "PBE0-D3(BJ)": -33.2, "r²SCAN": -32.8}, "400 °C": {"r²SCAN+rVV10": -26.2, "rev-vdW-DF2": -27.9, "PBE0-D3(BJ)": -27.5, "r²SCAN": -27.2}, "900 °C": {"r²SCAN+rVV10": -21.0, "rev-vdW-DF2": -21.9, "PBE0-D3(BJ)": -21.7, "r²SCAN": -21.6}}, "r²SCAN+rVV10's_in_each_cell": {"25 °C": [-42.2, -41.6, -31.3, -33.3, -45.9], "200 °C": [-31.8, -31.4, -24.9, -26.2, -34.1], "400 °C": [-26.6, -26.2, -21.6, -22.5, -28.1], "900 °C": [-21.2, -21.0, -18.3, -18.8, -22.0]}}, "by_cell": {"cell 1": {"search": "The potential tried 71 windows and relaxed 11 hops among 20 sites, in 10,599 force calls. The path repeats after 10.9 Å. DFT was run at 1 of its 2 tops, and at 0 of rival paths.", "highest_top": {"energy_above_the_free_gas_eV": {"r²SCAN+rVV10": 1.63, "rev-vdW-DF2": 1.82, "PBE0-D3(BJ)": 1.82, "r²SCAN": 1.77}, "r²SCAN+rVV10": {"it_is": "a converged saddle", "zero-point_energy_above_the_free_gas's_eV": 0.04, "gas's_wavenumbers_per_cm": [300, 420], "nearest_contacts_Å": "Ne···O 2.20, Ne···O 2.28, Ne···O 2.34, Ne···Al 2.42, Ne···O 2.48, Ne···O 2.50", "gas's_Bader_charge": -0.06, "from_its_centre_to_the_untouched_film's_nearest_atom_Å": 1.62, "film's_largest_move_Å": "O 0.58", "film's_strain_energy_eV": 0.56, "film's_bonds_changed": "none", "film's_atoms_within_4_Å_of_that_centre": "O 0.25 1.46 -1.63; O -1.06 -0.32 1.99; O 0.05 -2.32 0.29; Al 0.01 1.24 2.08; O -0.99 2.15 0.73; O 1.15 -1.20 -1.86; Al 2.00 -1.62 -0.30; O 2.08 -0.96 1.29; Si -0.65 -1.92 1.73; Si -0.58 2.58 -0.83; Si 0.97 0.32 -2.58; O 1.46 2.25 1.97; Si 1.73 -1.19 2.83; Al -1.40 -3.21 -0.40; O 1.18 0.28 3.32; O 3.39 -0.47 -1.03; O 0.42 -2.21 2.92; O -2.05 -2.72 1.45; O -0.02 -0.40 -3.68; O -1.94 2.66 -1.72; O -2.91 -2.05 -1.19; Al -2.45 0.39 2.95; Al 0.12 -2.23 -3.24; O -1.16 1.84 3.30"}}, "barrier_to_diffusion_eV": {"r²SCAN+rVV10": 1.62, "rev-vdW-DF2": 1.66, "PBE0-D3(BJ)": 1.65, "r²SCAN": 1.62}, "the_step_across_that_top_in_r²SCAN+rVV10": {"gas's_move_Å": 5.4, "film's_largest_move_Å": 0.3, "smallest_ring_found_that_the_gas_passes_through": "Al₂Si₃O₅", "top_above_the_minima_on_its_two_sides,_at_the_relaxations'_settings_eV": [1.62, 1.53]}}, "cell 2": {"search": "The potential tried 74 windows and relaxed 25 hops among 14 sites, in 15,819 force calls. The path repeats after 11.0 Å. DFT was run at 2 of its 3 tops, and at 1 of rival paths.", "highest_top": {"energy_above_the_free_gas_eV": {"r²SCAN+rVV10": 1.61, "rev-vdW-DF2": 1.82, "PBE0-D3(BJ)": 1.77, "r²SCAN": 1.74}, "r²SCAN+rVV10": {"it_is": "a converged saddle", "zero-point_energy_above_the_free_gas's_eV": 0.04, "gas's_wavenumbers_per_cm": [220, 400], "nearest_contacts_Å": "Ne···O 2.25, Ne···O 2.30, Ne···Al 2.31, Ne···O 2.37, Ne···O 2.46, Ne···O 2.47", "gas's_Bader_charge": -0.06, "from_its_centre_to_the_untouched_film's_nearest_atom_Å": 1.86, "film's_largest_move_Å": "O 0.51", "film's_strain_energy_eV": 0.6, "film's_bonds_changed": "none", "film's_atoms_within_4_Å_of_that_centre": "O 1.83 -0.60 1.16; O -2.30 0.02 0.01; Al 0.87 -2.02 0.70; O -0.76 1.36 -1.79; O 0.69 -2.08 -1.13; O -0.08 2.40 0.59; Si -2.12 0.44 -1.53; Si 0.02 2.57 -1.00; O -0.74 -2.51 1.14; Al 1.82 0.72 2.44; O 0.04 0.88 3.03; Al -0.76 2.20 2.15; O -1.97 -1.03 -2.36; O 2.90 -0.59 -1.39; Al -2.89 0.03 1.63; O 1.83 2.61 -0.92; Al -0.67 -2.44 -2.23; Al 3.40 -0.15 0.21; Al 1.85 -1.56 -2.48; O -2.48 1.75 2.12; O 3.28 1.29 1.33; O -2.04 -3.09 -1.09; O -2.40 -0.92 2.97; Al 2.38 2.99 0.95; Si -1.58 -3.65 0.41"}}, "barrier_to_diffusion_eV": {"r²SCAN+rVV10": 1.73, "rev-vdW-DF2": 1.81, "PBE0-D3(BJ)": 1.76, "r²SCAN": 1.73}, "the_step_across_that_top_in_r²SCAN+rVV10": {"gas's_move_Å": 6.0, "film's_largest_move_Å": 0.5, "smallest_ring_found_that_the_gas_passes_through": "Al₄Si₂O₆", "top_above_the_minima_on_its_two_sides,_at_the_relaxations'_settings_eV": [1.21, 0.21]}}, "cell 3": {"search": "The potential tried 71 windows and relaxed 7 hops among 27 sites, in 8,233 force calls. The path repeats after 11.6 Å. DFT was run at 1 of its 5 tops, and at 0 of rival paths.", "highest_top": {"energy_above_the_free_gas_eV": {"r²SCAN+rVV10": 1.0, "rev-vdW-DF2": 1.28, "PBE0-D3(BJ)": 1.11, "r²SCAN": 1.12}, "r²SCAN+rVV10": {"it_is": "a converged saddle", "zero-point_energy_above_the_free_gas's_eV": 0.04, "gas's_wavenumbers_per_cm": [240, 350], "nearest_contacts_Å": "Ne···O 2.29, Ne···O 2.39, Ne···O 2.46, Ne···O 2.54, Ne···Si 2.55, Ne···O 2.56", "gas's_Bader_charge": -0.04, "from_its_centre_to_the_untouched_film's_nearest_atom_Å": 1.65, "film's_largest_move_Å": "Si 0.82", "film's_strain_energy_eV": 0.41, "part_of_that_which_stays_once_the_film_is_relaxed_without_the_gas_eV": 0.17, "film's_bonds_changed": {"broken": {"Si–O": 1}, "made": {"Al–O": 2, "Si–O": 1}}, "film's_atoms_within_4_Å_of_that_centre": "O -1.66 -0.42 -1.52; O 1.42 1.54 1.14; O 0.50 -2.39 -0.28; O -0.56 2.43 -0.48; Si 1.95 0.13 1.64; O 0.91 -0.87 2.22; Al -0.85 -2.08 -1.31; Si 0.23 2.62 0.98; O 2.78 -0.30 0.28; Al -1.89 1.59 -1.43; O -1.63 -1.95 1.45; Al -0.19 -2.19 2.40; O -0.85 2.34 2.12; O -3.17 2.02 -0.13; Al 3.48 1.29 -0.68; Si 1.28 -3.59 0.47; O -1.95 -3.41 -0.60; O 3.14 0.72 -2.34; Si -3.16 -0.55 -2.38"}}, "barrier_to_diffusion_eV": {"r²SCAN+rVV10": 1.15, "rev-vdW-DF2": 1.38, "PBE0-D3(BJ)": 1.19, "r²SCAN": 1.17}, "the_step_across_that_top_in_r²SCAN+rVV10": {"gas's_move_Å": 5.8, "film's_largest_move_Å": 0.2, "smallest_ring_found_that_the_gas_passes_through": "Al₃Si₃O₆", "top_above_the_minima_on_its_two_sides,_at_the_relaxations'_settings_eV": [0.73, 1.01]}}, "cell 4": {"search": "The potential tried 73 windows and relaxed 20 hops among 19 sites, in 11,010 force calls. The path repeats after 11.1 Å. DFT was run at 1 of its 5 tops, and at 2 of rival paths.", "highest_top": {"energy_above_the_free_gas_eV": {"r²SCAN+rVV10": 1.11, "rev-vdW-DF2": 1.28, "PBE0-D3(BJ)": 1.28, "r²SCAN": 1.25}, "r²SCAN+rVV10": {"it_is": "a converged saddle", "zero-point_energy_above_the_free_gas's_eV": 0.04, "gas's_wavenumbers_per_cm": [230, 360], "nearest_contacts_Å": "Ne···O 2.36, Ne···O 2.39, Ne···Si 2.41, Ne···O 2.42, Ne···O 2.44, Ne···Si 2.46", "gas's_Bader_charge": -0.05, "from_its_centre_to_the_untouched_film's_nearest_atom_Å": 1.69, "film's_largest_move_Å": "O 0.70", "film's_strain_energy_eV": 0.45, "film's_bonds_changed": "none", "film's_atoms_within_4_Å_of_that_centre": "O 0.90 -1.33 -1.72; O -0.94 2.20 0.08; Si -1.45 1.38 1.35; O 0.73 -2.14 0.88; O -0.45 0.59 2.32; Si 1.66 -1.77 -0.36; O -0.39 0.94 -2.43; O -2.69 0.45 0.98; Al 1.13 0.14 -2.71; O 2.83 -0.83 0.14; Al -0.98 2.45 -1.62; Al -2.09 0.31 -2.76; O 2.72 0.91 -2.06; O -3.31 -0.64 -1.73; O 1.68 3.36 -0.49; Si 1.02 -2.86 2.30; Al -3.80 -0.40 -0.02; Al -0.06 0.02 3.90; Al 3.91 0.31 -0.58; O 0.08 -2.08 3.39"}}, "barrier_to_diffusion_eV": {"r²SCAN+rVV10": 1.17, "rev-vdW-DF2": 1.21, "PBE0-D3(BJ)": 1.21, "r²SCAN": 1.19}, "the_step_across_that_top_in_r²SCAN+rVV10": {"gas's_move_Å": 5.1, "film's_largest_move_Å": 0.1, "smallest_ring_found_that_the_gas_passes_through": "Al₃Si₃O₆", "top_above_the_minima_on_its_two_sides,_at_the_relaxations'_settings_eV": [1.15, 0.89]}}, "cell 5": {"search": "The potential tried 74 windows and relaxed 45 hops among 31 sites, in 21,859 force calls. The path repeats after 11.0 Å. DFT was run at 4 of its 11 tops, and at 5 of rival paths.", "highest_top": {"energy_above_the_free_gas_eV": {"r²SCAN+rVV10": 1.86, "rev-vdW-DF2": 2.12, "PBE0-D3(BJ)": 1.96, "r²SCAN": 1.99}, "r²SCAN+rVV10": {"it_is": "a converged saddle", "zero-point_energy_above_the_free_gas's_eV": 0.04, "gas's_wavenumbers_per_cm": [170, 410], "nearest_contacts_Å": "Ne···O 2.23, Ne···O 2.28, Ne···Al 2.34, Ne···O 2.56, Ne···O 2.59, Ne···O 2.69", "gas's_Bader_charge": -0.06, "from_its_centre_to_the_untouched_film's_nearest_atom_Å": 1.43, "film's_largest_move_Å": "O 0.88", "film's_strain_energy_eV": 1.07, "film's_bonds_changed": "none", "film's_atoms_within_4_Å_of_that_centre": "O -0.16 -2.00 -0.96; O -0.30 1.96 1.13; Al -1.03 0.64 2.00; O 1.96 1.61 -0.33; O 0.97 0.47 -2.36; O -0.19 -0.78 2.57; Al 0.42 -1.33 -2.37; Si 0.92 2.64 0.37; Al -1.45 -2.68 -0.10; O -2.71 0.68 1.39; Si 2.39 1.08 -1.78; Al -3.27 -0.08 -0.13; O -2.95 -1.81 0.02; Al 0.22 -2.48 2.43; O -1.31 2.14 -2.63; Al -0.27 0.99 -3.50; O -3.26 0.88 -1.52; O -0.77 -0.69 -3.56; O -1.04 -3.27 1.51; O 0.25 3.70 -0.70; O 3.40 -0.19 -1.70; O 1.94 -2.78 1.83; O -1.07 1.58 3.50"}}, "barrier_to_diffusion_eV": {"r²SCAN+rVV10": 1.86, "rev-vdW-DF2": 1.98, "PBE0-D3(BJ)": 1.8, "r²SCAN": 1.85}, "the_step_across_that_top_in_r²SCAN+rVV10": {"gas's_move_Å": 3.8, "film's_largest_move_Å": 0.7, "smallest_ring_found_that_the_gas_passes_through": "Al₄Si₂O₆", "top_above_the_minima_on_its_two_sides,_at_the_relaxations'_settings_eV": [1.04, 1.92]}}}, "notes_on_the_results": {"doubts": ["At cell 5's lowest site, the film has settled 0.06 eV below its first form, even with the gas taken out, so that energy counts from the settled film."]}, "run_times": ["r²SCAN+rVV10 relaxation and vibrations of the free gas, in VASP (1 atoms): 50 s on 16 vCPUs (AMD EPYC).", "single points in r²SCAN+rVV10, then rev-vdW-DF2, then r²SCAN, then PBE0-D3(BJ), in VASP, 17 runs (1 to 113 atoms): 209 to 1,983 s each on 16 vCPUs (AMD EPYC, Intel Xeon).", "r²SCAN+rVV10 relaxation of the film alone, in VASP, 12 runs (112 atoms): 148 to 549 s each on 16 vCPUs (AMD EPYC).", "the search for sites and paths with the learned potential PET-MAD-S 1.6, 5 runs (113 atoms): 1,453 to 4,215 s each on 16 vCPUs (AMD EPYC, Intel Xeon).", "r²SCAN+rVV10 relaxation of the gas at a site, in VASP, 18 runs (113 atoms): 124 to 466 s each on 16 vCPUs (AMD EPYC, Intel Xeon).", "r²SCAN+rVV10 search for the saddle at a top, in VASP, 17 runs (113 atoms): 289 to 1,339 s each on 16 vCPUs (AMD EPYC, Intel Xeon).", "r²SCAN+rVV10 relaxations from both sides of the highest top, in VASP, 5 runs (113 atoms): 981 to 2,345 s each on 16 vCPUs (AMD EPYC, Intel Xeon).", "single points in r²SCAN+rVV10, in VASP, 10 runs (112 atoms): 197 to 340 s each on 16 vCPUs (AMD EPYC, Intel Xeon).", "r²SCAN+rVV10 vibrations of the gas in the held film, in VASP, 10 runs (113 atoms): 332 to 521 s each on 16 vCPUs (AMD EPYC, Intel Xeon)."]}